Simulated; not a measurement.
{"formula": "Co3(C2O4)(SeO3)2", "space_group": "C2/m", "property": "phonon spectrum", "method": {"name": "harmonic phonons by finite displacements in r²SCAN+U", "program": "The DFT code for the forces and phonopy 4.13 for the interpolation, with our own scripts for the force constants and sums", "known_error": "In our tests of r²SCAN on magnetic insulators, mostly with a U, the highest optical frequency at Γ, without any longitudinal shift, was typically 1% from the measured one and at worst 35% (17 crystals), and the entropy, which lacks the spins' part, up to 22% too low (4)."}, "notes": ["The force constants are from frozen waves at 8 distinct wavevectors, on a superlattice that is at least 11 Å across.", "Its magnetic state has less symmetry than its space group, as has any distortion that comes with it, which can split modes, and where it makes two kinds of one named point, the softer is listed.", "The LO–TO splitting is from Born charges and ε∞ found by perturbation theory with PBEsol+U, on the crystal as relaxed in PBEsol+U, with a U of 3.32 eV on Co, so the longitudinal modes and the highest frequency are less sure than the rest.", "The optical frequencies at Γ are without the shift of the longitudinal modes.", "The sums over the modes are given whether or not the crystal survives to each temperature, and leave out anharmonicity, thermal expansion and the spins' part.", "An instability between the calculated wavevectors could be missed, as could a weak one to a uniform strain.", "The Debye temperature is that of a Debye spectrum with the same mean frequency, and can lie far from the usual one, which rests on the sound waves.", "The dispersion's lines are in the reciprocal axes of the conventional cell, and run from Γ up to the wave that doubles the primitive cell. A point with * is interpolated, which is least sure for the lowest branches, and can make a real mode imaginary. At ζ = 0 the longitudinal modes have their shift for that direction. The moments make some equivalent directions unlike. Each line is only one of those, and its indices don't say which.", "Wavevectors q are in the reciprocal axes of the conventional cell.", "The remaining notes are on the crystal's structure and ground state.", "In our tests on oxides, the gap in r²SCAN with a U missed measured ones by 0.5 eV on average, and was about as often too wide as too narrow.", "r²SCAN+U can choose the wrong magnetic order, or give one to a crystal that really has none."], "values": {"has_imaginary_modes": false, "highest_frequency_cm-1": 1683, "optical_frequencies_at_gamma_cm-1": [86, 86, 104, 113, 130, 155, 155, 159, 164, 179, 180, 185, 200, 202, 210, 235, 237, 238, 249, 269, 292, 293, 317, 329, 340, 358, 412, 432, 453, 455, 478, 512, 550, 562, 615, 672, 687, 720, 727, 787, 800, 830, 846, 899, 1331, 1427, 1633, 1637], "highest_longitudinal_frequency_at_gamma_cm-1": 1683, "frequencies_at_zone_boundary_cm-1": {"q = (0, 0, 1/2)": [25, 52, 80, 83, 105, 105, 119, 128, 130, 140, 152, 172, 190, 191, 202, 203, 203, 216, 216, 223, 245, 245, 265, 295, 312, 318, 337, 339, 357, 414, 429, 457, 465, 474, 518, 563, 567, 611, 672, 687, 726, 726, 790, 811, 826, 846, 900, 1338, 1428, 1637, 1674], "q = (1/2, 1/2, 1/2)": [66, 83, 100, 108, 111, 119, 125, 131, 133, 136, 152, 158, 167, 183, 191, 194, 200, 228, 232, 232, 254, 261, 265, 292, 295, 324, 332, 337, 351, 415, 434, 450, 462, 477, 520, 549, 570, 610, 688, 693, 719, 778, 788, 811, 828, 846, 900, 1335, 1427, 1628, 1642], "q = (1, 0, 0)": [67, 72, 88, 91, 107, 119, 126, 131, 133, 144, 149, 153, 176, 194, 201, 201, 202, 212, 230, 240, 245, 253, 264, 297, 304, 306, 333, 341, 357, 411, 434, 438, 475, 480, 520, 546, 568, 615, 672, 695, 725, 791, 799, 803, 824, 846, 900, 1333, 1427, 1627, 1657], "q = (1, 0, 1/2)": [74, 77, 86, 104, 105, 110, 110, 127, 145, 154, 176, 177, 188, 191, 194, 196, 199, 206, 206, 217, 249, 261, 286, 293, 297, 307, 333, 340, 355, 410, 433, 434, 477, 481, 518, 555, 566, 610, 672, 694, 724, 786, 795, 809, 829, 846, 900, 1334, 1427, 1627, 1649], "q = (1/2, 1/2, 0)": [74, 82, 95, 102, 103, 125, 126, 135, 137, 152, 162, 173, 179, 183, 188, 192, 200, 203, 204, 216, 248, 257, 281, 288, 302, 325, 333, 339, 364, 403, 442, 452, 456, 478, 517, 557, 566, 615, 692, 693, 726, 779, 789, 799, 828, 846, 899, 1332, 1427, 1632, 1646]}, "dispersion_cm-1": {"(ζ, 0, 0)": {"ζ = 0": [0, 0, 0, 86, 86, 104, 114, 130, 155, 155, 159, 164, 179, 180, 185, 200, 209, 210, 235, 237, 238, 252, 269, 293, 296, 317, 340, 346, 358, 412, 435, 453, 456, 478, 512, 562, 585, 615, 672, 687, 727, 754, 788, 801, 830, 846, 899, 1331, 1427, 1637, 1671], "ζ = 1/2*": [40, 66, 92, 95, 96, 109, 112, 125, 139, 141, 169, 177, 185, 187, 189, 199, 203, 206, 207, 219, 245, 256, 285, 299, 304, 312, 332, 342, 355, 413, 434, 446, 467, 479, 515, 557, 574, 614, 674, 689, 727, 774, 789, 801, 830, 846, 900, 1332, 1427, 1634, 1663], "ζ = 1": [67, 72, 88, 91, 107, 119, 126, 131, 133, 144, 149, 153, 176, 194, 201, 201, 202, 212, 230, 240, 245, 253, 264, 297, 304, 306, 333, 341, 357, 411, 434, 438, 475, 480, 520, 546, 568, 615, 672, 695, 725, 791, 799, 803, 824, 846, 900, 1333, 1427, 1627, 1657]}, "(0, ζ, 0)": {"ζ = 0": [0, 0, 0, 86, 86, 104, 113, 130, 155, 157, 159, 164, 179, 180, 185, 200, 202, 215, 235, 238, 249, 263, 269, 292, 293, 321, 329, 340, 358, 432, 432, 453, 455, 480, 512, 550, 562, 615, 672, 720, 727, 747, 787, 800, 830, 846, 899, 1331, 1427, 1633, 1637], "ζ = 1/2*": [48, 56, 97, 111, 117, 121, 127, 132, 140, 147, 156, 165, 174, 175, 192, 202, 204, 208, 229, 240, 243, 248, 271, 290, 294, 323, 328, 346, 348, 420, 437, 446, 459, 480, 518, 548, 567, 616, 686, 704, 719, 785, 789, 801, 826, 846, 899, 1331, 1427, 1630, 1640], "ζ = 1": [67, 72, 88, 91, 107, 119, 126, 131, 133, 144, 149, 153, 176, 194, 201, 201, 202, 212, 230, 240, 245, 253, 264, 297, 304, 306, 333, 341, 357, 411, 434, 438, 475, 480, 520, 546, 568, 615, 672, 695, 725, 791, 799, 803, 824, 846, 900, 1333, 1427, 1627, 1657]}, "(0, 0, ζ)": {"ζ = 0": [0, 0, 0, 86, 86, 104, 121, 130, 155, 155, 161, 164, 180, 180, 185, 200, 210, 213, 235, 237, 238, 262, 269, 293, 297, 317, 337, 340, 358, 412, 434, 453, 467, 478, 512, 562, 563, 615, 672, 687, 725, 727, 790, 804, 830, 846, 899, 1337, 1427, 1637, 1671], "ζ = 1/4*": [18, 33, 67, 77, 90, 112, 114, 127, 138, 148, 164, 172, 183, 185, 195, 195, 209, 212, 230, 230, 243, 249, 267, 294, 306, 318, 337, 339, 357, 413, 431, 455, 466, 476, 515, 562, 565, 613, 672, 687, 726, 726, 790, 807, 828, 846, 900, 1337, 1427, 1637, 1672], "ζ = 1/2": [25, 52, 80, 83, 105, 105, 119, 128, 130, 140, 152, 172, 190, 191, 202, 203, 203, 216, 216, 223, 245, 245, 265, 295, 312, 318, 337, 339, 357, 414, 429, 457, 465, 474, 518, 563, 567, 611, 672, 687, 726, 726, 790, 811, 826, 846, 900, 1338, 1428, 1637, 1674]}}, "density_of_states": {"bin_width_cm-1": 100, "percent_of_modes": [7, 24, 17, 9, 10, 6, 6, 6, 7, 1, 0, 0, 0, 2, 2, 0, 4]}, "mean_frequency_cm-1": 457, "mean_frequency_by_element_cm-1": {"Co": 200, "C": 957, "Se": 257, "O": 474}, "debye_temperature_of_the_mean_frequency_K": 876, "widest_gap_cm-1": 430, "branch_groups": [{"branches": 29, "range_cm-1": [0, 364], "kinetic_energy_percent": {"O": 50, "Co": 30, "Se": 16}}, {"branches": 5, "range_cm-1": [403, 481], "kinetic_energy_percent": {"O": 78, "C": 14}}, {"branches": 1, "range_cm-1": [512, 520], "kinetic_energy_percent": {"O": 88, "C": 11}}, {"branches": 2, "range_cm-1": [546, 588], "kinetic_energy_percent": {"O": 84, "Se": 13}}, {"branches": 1, "range_cm-1": [608, 616], "kinetic_energy_percent": {"O": 84, "C": 15}}, {"branches": 6, "range_cm-1": [672, 811], "kinetic_energy_percent": {"O": 85, "Se": 11}}, {"branches": 1, "range_cm-1": [824, 832], "kinetic_energy_percent": {"O": 90}}, {"branches": 1, "range_cm-1": [846, 846], "kinetic_energy_percent": {"C": 89, "O": 11}}, {"branches": 1, "range_cm-1": [899, 901], "kinetic_energy_percent": {"O": 73, "C": 26}}, {"branches": 1, "range_cm-1": [1331, 1342], "kinetic_energy_percent": {"O": 55, "C": 45}}, {"branches": 1, "range_cm-1": [1427, 1428], "kinetic_energy_percent": {"C": 63, "O": 37}}, {"branches": 2, "range_cm-1": [1626, 1683], "kinetic_energy_percent": {"C": 72, "O": 28}}], "zero_point_energy_meV_per_atom": 85.0, "vibrational_free_energy_meV_per_atom": {"50 K": 85, "100 K": 83, "200 K": 74, "298 K": 58, "600 K": -25, "1000 K": -187}, "vibrational_entropy_J_per_K_mol_atoms": {"50 K": 1.4, "100 K": 5.1, "200 K": 12.7, "298 K": 19.0, "600 K": 32.9, "1000 K": 44.5}, "isochoric_heat_capacity_J_per_K_mol_atoms": {"50 K": 3.1, "100 K": 8.0, "200 K": 14.0, "298 K": 17.4, "600 K": 21.8, "1000 K": 23.6}, "isochoric_specific_heat_at_298_K_J_per_g_K": 0.57, "mean_on_site_force_constant_N_per_m": {"Co": 172, "C": 857, "Se": 532, "O": 313}, "rms_displacement_along_one_axis_at_298_K_Å": {"Co": 0.09, "C": 0.093, "Se": 0.087, "O": 0.106}, "rms_displacement_along_one_axis_at_0_K_Å": {"Co": 0.043, "C": 0.055, "Se": 0.039, "O": 0.061}, "rms_displacement_by_axis_at_298_K_Å": {"Co": {"a": 0.086, "b": 0.09, "c": 0.101}, "C": {"a": 0.085, "b": 0.108, "c": 0.085}, "Se": {"a": 0.08, "b": 0.101, "c": 0.084}, "O": {"a": 0.091, "b": 0.12, "c": 0.106}}}, "structure": {"cell": {"a": 9.212, "b": 6.532, "c": 7.818, "beta": 117.24}, "sites": [["Co", "2a", 0, 0, 0], ["Co", "4i", 0.3085, 0, 0.8186], ["C", "4i", 0.043, 0, 0.4345], ["Se", "4i", 0.3414, 0, 0.2575], ["O", "4i", 0.0508, 0, 0.7444], ["O", "4i", 0.1953, 0, 0.5161], ["O", "4i", 0.4418, 0, 0.1219], ["O", "8j", 0.197, 0.1882, 0.1527]], "relaxed_in": "r²SCAN+U (U = 2.3 eV on Co)", "starting_structure": "a calculated one from the Materials Project"}, "ground_state": {"method": "r²SCAN+U", "program": "dft", "energy_above_hull_meV_per_atom": 102, "magnetic_order": "antiferromagnetic"}, "notes_on_the_results": {"notes": ["The zone's boundary is listed only where a wave doubles the cell. The softest mode there has 40% of its kinetic energy on Se, 33% on Co and 26% on O, and moves the atoms mostly along b.", "The forces are those of its calculated antiferromagnetic order at 0 K."]}, "run_times": {"this_property": ["r²SCAN+U single point, 244 runs (spin-polarised): from 27 s (34 atoms, 48 k-points) to 4.2 min (68 atoms, 24 k-points) on 16 vCPUs (AMD EPYC), summing to 5.7 h.", "PBEsol+U single point, 3 runs (34 atoms, spin-polarised): from 15 s (24 k-points) to 26 s (105 k-points) on 16 vCPUs (AMD EPYC), summing to 57 s.", "PBEsol+U search for the lowest filling of the orbitals (34 atoms, 6 k-points, spin-polarised, light settings): 2.5 min on 4 vCPUs (AMD EPYC).", "PBEsol+U relaxation (34 atoms, 24 k-points, spin-polarised, 6 steps): 30 s on 16 vCPUs (AMD EPYC).", "PBEsol+U single point with band energies, 2 runs (34 atoms, 105 k-points, spin-polarised): 52 s (bands at 46 k-points) and 68 s (bands at 114 k-points) on 16 vCPUs (AMD EPYC).", "PBEsol+U DFPT permittivity and Born charges with their ground state (34 atoms, 45 k-points, 96-point k-mesh for the field's response in a reduced basis, spin-polarised): 7.8 min on 32 vCPUs (AMD EPYC).", "phonopy, phonon spectrum and thermal properties from given force constants (17 atoms): 29 s on 4 vCPUs (Intel Xeon).", "phonopy, phonon density of states from given force constants (17 atoms): 13 s on 4 vCPUs (Intel Xeon).", "phonopy, phonon dispersion from given force constants (17 atoms): 2 s on 4 vCPUs (Intel Xeon).", "Together these used 97 vCPU-hours."]}}